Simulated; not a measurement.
{"formula": "Na2H2P2O6·6H2O", "space_group": "C2/c", "property": "electric field gradients and quadrupole couplings", "method": {"name": "r²SCAN+rVV10", "program": "dft", "known_error": "In our tests on 74 crystals, 83 quadrupole couplings of various elements lay typically 10% from the measured ones, and within 25% four times in five, though small ones can be far off."}, "notes": ["The gradients are for atoms at rest. Vzz is the tensor's principal value of largest size. A coupling is the size of eQVzz/h, for the isotope's tabulated quadrupole moment Q (Stone, IAEA, INDC(NDS)-0833, 2021). A site's number counts its element's sites in the structure's order.", "Our tests had no ²H. Where water or a CH₃, NH₃ or NH₄ group turns, a measured coupling is an average, and can be far smaller.", "The remaining notes are on the crystal's structure and ground state.", "The gap in r²SCAN+rVV10 is typically 20 to 30% too narrow, by our tests."], "caution": "Some of these results are doubtful; see the notes after them.", "structure": {"cell": {"a": 13.874, "b": 6.867, "c": 12.39, "beta": 115.31}, "sites": [["Na", "8f", 0.2389, 0.1174, 0.2367], ["H", "8f", 0.0076, 0.0206, 0.8886], ["H", "8f", 0.0281, 0.321, 0.6405], ["H", "8f", 0.0615, 0.1567, 1.0005], ["H", "8f", 0.1684, 0.223, 0.5456], ["H", "8f", 0.1744, 0.1321, 0.8981], ["H", "8f", 0.2064, 0.4284, 0.0499], ["H", "8f", 0.2197, 0.3718, 0.4046], ["P", "8f", 0.002, 0.3707, 0.1625], ["O", "8f", 0.0458, 0.1459, 0.9157], ["O", "8f", 0.0599, 0.1927, 0.1485], ["O", "8f", 0.0731, 0.4436, 0.6718], ["O", "8f", 0.11, 0.4007, 0.4329], ["O", "8f", 0.2175, 0.1438, 0.612], ["O", "8f", 0.2357, 0.1247, 0.8791]], "relaxed_in": "r²SCAN+rVV10", "starting_structure": "a measured one from the Crystallography Open Database"}, "values": {"sites": {"Na": {"Vzz_1e21_V_per_m2": -0.44, "asymmetry": 0.86, "Vzz_axis": "at 14° to its shortest bond (to O)", "isotope": "23Na", "quadrupole_coupling_size_MHz": 1.1, "highest_NQR_line_MHz": 0.613}, "H1": {"Vzz_1e21_V_per_m2": 3.01, "asymmetry": 0.12, "isotope": "2H", "quadrupole_coupling_size_MHz": 0.208, "highest_NQR_line_MHz": 0.162}, "H2": {"Vzz_1e21_V_per_m2": 2.14, "asymmetry": 0.13, "isotope": "2H", "quadrupole_coupling_size_MHz": 0.148, "highest_NQR_line_MHz": 0.115}, "H3": {"Vzz_1e21_V_per_m2": 3.46, "asymmetry": 0.11, "isotope": "2H", "quadrupole_coupling_size_MHz": 0.239, "highest_NQR_line_MHz": 0.186}, "H4": {"Vzz_1e21_V_per_m2": 3.49, "asymmetry": 0.12, "isotope": "2H", "quadrupole_coupling_size_MHz": 0.241, "highest_NQR_line_MHz": 0.188}, "H5": {"Vzz_1e21_V_per_m2": 3.64, "asymmetry": 0.12, "isotope": "2H", "quadrupole_coupling_size_MHz": 0.252, "highest_NQR_line_MHz": 0.196}, "H6": {"Vzz_1e21_V_per_m2": 3.76, "asymmetry": 0.11, "isotope": "2H", "quadrupole_coupling_size_MHz": 0.26, "highest_NQR_line_MHz": 0.202}, "H7": {"Vzz_1e21_V_per_m2": 3.32, "asymmetry": 0.14, "isotope": "2H", "quadrupole_coupling_size_MHz": 0.229, "highest_NQR_line_MHz": 0.18}, "P": {"Vzz_1e21_V_per_m2": 3.78, "asymmetry": 0.15}, "O1": {"Vzz_1e21_V_per_m2": -11.6, "asymmetry": 0.92, "isotope": "17O", "quadrupole_coupling_size_MHz": 7.15, "highest_NQR_line_MHz": 1.92}, "O2": {"Vzz_1e21_V_per_m2": 7.42, "asymmetry": 0.1, "isotope": "17O", "quadrupole_coupling_size_MHz": 4.59, "highest_NQR_line_MHz": 1.37}, "O3": {"Vzz_1e21_V_per_m2": 10.4, "asymmetry": 0.76, "isotope": "17O", "quadrupole_coupling_size_MHz": 6.43, "highest_NQR_line_MHz": 1.77}, "O4": {"Vzz_1e21_V_per_m2": 7.49, "asymmetry": 0.1, "isotope": "17O", "quadrupole_coupling_size_MHz": 4.64, "highest_NQR_line_MHz": 1.39}, "O5": {"Vzz_1e21_V_per_m2": -13.1, "asymmetry": 0.84, "isotope": "17O", "quadrupole_coupling_size_MHz": 8.1, "highest_NQR_line_MHz": 2.2}, "O6": {"Vzz_1e21_V_per_m2": -13.9, "asymmetry": 0.84, "isotope": "17O", "quadrupole_coupling_size_MHz": 8.6, "highest_NQR_line_MHz": 2.33}}}, "ground_state": {"method": "r²SCAN+rVV10", "program": "dft", "energy_above_hull_meV_per_atom": 22, "magnetic_order": "none"}, "notes_on_the_results": {"notes": ["Where the asymmetry is near 1, Vzz's sign and axis say little.", "The remaining notes are on the crystal's structure and ground state.", "Its volume ends 5% smaller than in the measured structure from which it began. The calculation leaves out thermal and zero-point expansion."]}, "run_times": {"this_property": ["r²SCAN+rVV10 single point with electric field gradients (60 atoms, 81 k-points): 25 s on 16 vCPUs (AMD EPYC)."]}}